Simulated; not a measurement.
{"formula": "K4CaZn3F12", "space_group": "Im-3m", "property": "spin–orbit splittings at the band edges", "method": {"name": "r²SCAN with spin–orbit coupling", "program": "dft", "known_error": "In our tests on 11 semiconductors with no atom heavier than tellurium, r²SCAN's split-off energies were typically 5% under the measured ones (in Carrier and Wei, arXiv:cond-mat/0403409), while its gaps are usually too narrow, and its spin splittings have had only one test against measurement (Sakano et al., arXiv:1205.3005)."}, "notes": ["The bands, and so the gap, were made self-consistent with spin–orbit coupling, with no atom moved.", "The crystal has an inversion, which with time reversal keeps every level twofold, so no band's spins are split.", "The remaining notes are on the crystal's structure and ground state.", "The gap of a halide in r²SCAN is typically 25 to 35% too narrow, by our tests."], "structure": {"cell": {"a": 8.274}, "sites": [["K", "8c", 0.25, 0.25, 0.25], ["Ca", "2a", 0, 0, 0], ["Zn", "6b", 0, 0.5, 0.5], ["F", "12d", 0.25, 0, 0.5], ["F", "12e", 0.2629, 0, 0]], "relaxed_in": "r²SCAN", "starting_structure": "a calculated one from the Alexandria database"}, "values": {"r²SCAN_gap_without_the_coupling_eV": 5.2, "r²SCAN_gap_with_the_coupling_eV": 5.2, "valence_top_at": "Γ", "conduction_bottom_at": "Γ", "valence_spin_splitting_meV": 0, "valence_spin_splitting_coefficient_α_eV_Å": 0, "conduction_spin_splitting_meV": 0, "conduction_spin_splitting_coefficient_α_eV_Å": 0}, "ground_state": {"method": "r²SCAN", "program": "dft", "energy_above_hull_meV_per_atom": 17, "magnetic_order": "none"}, "notes_on_the_results": {"notes": ["Without the coupling, neither edge is a threefold level that lies clear of the other bands, so no split-off energy is given."]}, "run_times": {"this_property": ["r²SCAN+SOC single point with band energies (20 atoms, 32 k-points, with a search for the band edges over many further k-points): 17 s on 16 vCPUs (Intel Xeon)."]}}